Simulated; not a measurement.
{"formula": "Tl3La3NpS8", "space_group": "R-3m", "property": "relaxed structure and formation energy", "method": {"name": "r²SCAN+rVV10", "program": "dft", "known_error": "On compounds of Pa to Cm in our tests, with or without rVV10, it missed over 50 measured formation enthalpies by 0.07 to 0.08 eV per atom and 147 volumes by 2.2% on average."}, "notes": ["A learned potential took the relaxation's first steps, and DFT finished it. No distortion of lower symmetry was looked for, except any that an order of spins or orbitals brings, so the crystal may be unstable against one.", "The values with spin–orbit coupling rest on a further run, with no atom moved and the spins started along c. All the others leave it out. With Pa to Cm we haven't tested the coupling's effect on the formation energy against measurement, and it can differ much between functionals and between programs.", "The hull is built from a list of measured and predicted phases of these elements, in the same method. Most of those were relaxed by a learned potential and then loosely by DFT, which in a few left the potential's cell as it was.", "In our tests the cohesive energies of Th to Cm missed by up to 1 eV per atom.", "Without spin–orbit coupling, which lowers free atoms of Tl, Pb, Bi and Po, the cohesive energy is too high.", "A label such as S1 counts that element's sites, in the structure's order.", "Our list of phases has no other structure of this formula, so none was compared.", "A partly filled 5f shell has several states in r²SCAN, and a calculation can end in one that is up to 0.1 eV per atom above the lowest, with another gap and another ranking of the magnetic orders.", "The moments on neptunium are the spins alone, without the orbital moment, which opposes the spin and is usually as large or larger. The real moments on neptunium, and their order, may be quite different, or they may vanish.", "Neptunium has no stable isotope, so this crystal is radioactive.", "With spin–orbit coupling a gap in r²SCAN+rVV10 is usually too narrow, so it needn't be nearer the real one than the gap without.", "r²SCAN+rVV10 can choose the wrong magnetic order, or give one to a crystal that really has none."], "caution": "Some of these results are doubtful; see the notes after them.", "values": {"formation_energy_eV_per_atom": -1.738, "energy_above_hull_meV_per_atom": 64, "cohesive_energy_eV_per_atom": 5.02, "band_gap_eV": 1.3, "gap_is_direct": false, "least_direct_gap_eV": 1.41, "density_g_per_cm3": 5.59, "volume_Å3_per_atom": 30.16, "magnetic_order": "antiferromagnetic", "kind_of_order_is_decided_in_this_method": false, "net_moment_μB_per_formula_unit": 0.0, "formation_energy_with_spin_orbit_eV_per_atom": -1.705, "band_gap_with_spin_orbit_eV": 1.15, "dimensions_of_bonding": 3, "is_polar": false, "nearest_neighbours_Å": {"Np–S": 2.71, "La–S": 2.87, "Tl–S": 3.24}, "neighbours": {"Tl": "6 S (4 at 3.24 and 2 at 3.25 Å) [TlS₆ octahedron, angles 75 to 105°]", "La": "6 S (2 at 2.87 and 4 at 2.90 Å) [LaS₆ octahedron, angles 80 to 100°]", "Np": "6 S at 2.71 Å [NpS₆ octahedron, angles 86 to 94°]", "S1": "3 La at 2.87 Å and 3 Tl at 3.25 Å", "S2": "1 Np at 2.71 Å, 2 La at 2.90 Å and 2 Tl at 3.24 Å"}, "lowest_mixture_of_other_formulas": [{"formula": "TlLa5S8", "space_group": "I-4", "share_of_atoms": 0.424, "formation_energy_eV_per_atom": -2.313, "structure_is_from": "the Materials Project"}, {"formula": "Tl4NpS4", "space_group": "C2/m", "share_of_atoms": 0.382, "formation_energy_eV_per_atom": -0.96, "structure_is_from": "Alexandria"}, {"formula": "La2NpS5", "space_group": "Pnma", "share_of_atoms": 0.194, "formation_energy_eV_per_atom": -2.344, "structure_is_by_analogy": true}], "energy_above_that_mixture_meV_per_atom": 64}, "structure": {"cell": {"a": 8.42, "c": 22.11}, "sites": [["Tl", "9d", 0.5, 0, 0.5], ["La", "9e", 0.5, 0, 0], ["Np", "3a", 0, 0, 0], ["S", "6c", 0, 0, 0.2641], ["S", "18h", 0.1568, 0.8432, 0.0662]], "relaxed_in": "r²SCAN+rVV10", "before_relaxation": {"source": "a calculated one from the Alexandria database", "space_group": "R-3m", "cell": {"a": 8.467, "c": 22.426}, "sites": [["Tl", "9d", 0.5, 0, 0.5], ["La", "9e", 0.5, 0, 0], ["Np", "3a", 0, 0, 0], ["S", "6c", 0, 0, 0.2653], ["S", "18h", 0.1566, 0.8434, 0.0647]]}}, "notes_on_the_results": {"notes": ["Through its 6 S, Tl shares edges with 4 Tl, 4 La and 2 Np, and corners with 6 La. Through its 6 S, La shares edges with 4 Tl, 4 La and 2 Np, and corners with 6 Tl. Through its 6 S, Np shares edges with 6 Tl and 6 La.", "The formation energy is relative to hcp Tl, double hcp La, α-Np and orthorhombic S₈.", "The magnetic order is undecided, since the lowest states are too close to rank with confidence.", "Its gap is called direct or indirect in the zone of the magnetic cell, which is twice as large as the crystal's primitive cell and folds its bands. r²SCAN puts the filled 5f levels of neptunium too high and the empty ones too low, so the real gap may be much wider than r²SCAN's.", "Its band edges weren't searched for again with spin–orbit coupling, so its gap with that may be too wide."]}, "run_times": {"relaxation_and_ground_state": ["The learned potential PET-OMat, first guess at the structure, which DFT may not use (15 atoms): 8 s on 4 vCPUs (AMD EPYC).", "r²SCAN+rVV10 single point, 3 runs (15 atoms): from 50 s (100 k-points, light settings) to 2.0 min (25 k-points, spin-polarised) on 4 vCPUs (Intel Xeon), summing to 4.3 min.", "r²SCAN+rVV10 single point, 8 runs (spin-polarised): from 26 s (15 atoms, 100 k-points, light settings) to 2.1 min (30 atoms, 64 k-points, light settings) on 16 vCPUs (Intel Xeon), summing to 9.5 min.", "r²SCAN+rVV10 relaxation, 5 runs (spin-polarised): from 74 s (15 atoms, 108 k-points, 6 steps) to 8.1 min (30 atoms, 15 k-points, 6 steps) on 16 vCPUs, summing to 14 min.", "r²SCAN+rVV10 single point with band energies, 3 runs (30 atoms, spin-polarised): from 81 s (64 k-points, bands at 15 k-points) to 1.7 min (64 k-points, bands at 42 k-points) on 16 vCPUs, summing to 4.5 min.", "r²SCAN+rVV10+SOC single point with band energies (30 atoms, 9 k-points, bands at 10 k-points): 12 min on 16 vCPUs (Intel Xeon).", "Together these used 11 vCPU-hours."]}}